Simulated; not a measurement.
{"material": "P4₂/mnm CoGa₃(111) on P6₃/mmc Cr₂AlC(0001)", "family": "joints between two conductors", "design": {"substrate": "Cr2AlC", "film": "CoGa3", "fit": 1}, "method": "One abrupt interface between two stoichiometric slabs in vacuum, at 0 K, with the film strained to the substrate. Indices are on the axes of each space group's standard setting. Each crystal was relaxed beforehand in r²SCAN+rVV10 in VASP. The learned potential PET-MAD ranked its faces and endings, and with D3 chose the arrangement, and but for magnetic metals and some other magnets set the film's thinning and inner displacements and each slab's far face, which DFT holds as they are. r²SCAN+rVV10 in our DFT code (PAW, 480 eV, dipole correction) relaxed up to 6 Å on each side of the interface, and the same atoms of each slab alone, for up to three pairs of endings. The values are those of the pair with the highest work of separation less the cost of its two cuts, which is the potential's less what the bare slabs gain in DFT.", "check_against_measurements": {"summary": "The works were compared with published values for 30 pairs. The 6 pairs of solid elements, whose values rest on estimated surface energies, were 0.27 J/m² off (root mean square), but the 24 of a metal on a carbide, nitride or boride, mostly measured as liquid drops and then raised by 28% (the median by which the solid metals' calculated surface energies exceed their liquids' measured surface tensions), were 1.3 J/m² too high on average, and their differences hardly beat predicting none (1.15 against 1.26 J/m²). The work functions of 41 faces, nearly all of elements, were 0.31 eV off, and 0.11 eV too low on average. Works between other compounds, and the distance, are unchecked. About a fifth of the library was added after this comparison: most of its magnets, ordered alloys and semimetals, every crystal of over 24 atoms, and those with Pr, Nd or a noble gas.", "properties": {"work of separation": {"bar": "missed, with an error in a change of 1.18 J/m², against a bar of 0.45 and 1.44 for predicting no change", "least_change_taken_as_resolved": "1.45 J/m²"}, "contact potential": {"bar": "missed, with an error in a change of 0.41 eV, against a bar of 0.30 and 0.82 for predicting no change", "least_change_taken_as_resolved": "0.45 eV"}}}, "warnings": ["Cr₂AlC is taken to have no magnetic order, and so has no spin here, whether or not r²SCAN would give it a moment.", "Nothing tests how far the two crystals would react in time, or whether this interface could be grown. Other faces, endings or oxygen contents can give very different values."], "caution": "Some of these results are doubtful; see the notes after them.", "substrate": {"formula": "Cr2AlC", "space_group": "P6_3/mmc", "lattice_lengths_A": [2.824, 2.824, 12.603], "face": "(0001)", "cells_in_the_ending": 1, "outer_planes_before_relaxing": "Cr, C at 1.1 Å, Cr at 2.1 Å", "on_the_relaxed_bare_face": "each element's outermost atom lies at a depth of 0.0 Å for Cr, 1.0 Å for C and 4.2 Å for Al", "bare_work_function_eV": 4.73}, "film": {"formula": "CoGa3", "space_group": "P4_2/mnm", "lattice_lengths_A": [6.161, 6.161, 6.355], "face": "(111)", "cells_in_the_ending": 1, "outer_planes_before_relaxing": "Ga₃, Ga at 0.3 Å, CoGa₂ at 1.1 Å, Co₂Ga₃ at 1.9 Å", "on_the_relaxed_bare_face": "each element's outermost atom lies at a depth of 0.0 Å for Ga and 1.6 Å for Co", "note": "The lattice lengths are the unstrained crystal's, and the bare levels the strained film's.", "bare_work_function_eV": 4.66}, "fit": "1 cell of CoGa₃(111) on 9 of Cr₂AlC(0001), with [1-10] along [11-20], in 62.2 Å² and 136 atoms; the film is strained by −2.8% and −4.8% in the plane and +2.9% along its normal", "values": {"work_of_separation_J_per_m2": 4.19, "shortest_distance_across_A": 2.47, "contact_potential_eV": -0.08}, "standard_errors": {}, "definitions": {"work_of_separation_J_per_m2": "The energy to part the interface into two relaxed slabs, with the film still strained.", "shortest_distance_across_A": "The shortest distance between an atom of the substrate and one of the film.", "contact_potential_eV": "The film's work function less the substrate's, on the bare faces that join."}, "search": ["the learned potential PET-MAD, with D3's dispersion, relaxed 96 placings of 6 pairs of endings, and has a work of separation of 4.24 J/m² for this one", "Cr₂AlC ends, before relaxing and in one cell of its face, in Cr, C at 1.1 Å, Cr at 2.1 Å", "CoGa₃ ends, before relaxing and in one cell of its face, in Ga₃, Ga at 0.3 Å, CoGa₂ at 1.1 Å, Co₂Ga₃ at 1.9 Å"], "other_endings": ["in the same DFT with CoGa₃ ending in CoGa₂, Co₂Ga₃ at 0.9 Å, Ga at 1.1 Å, CoGa₂ at 1.8 Å, which ranks 0.34 J/m² behind: contact potential −0.20 eV and work of separation 3.87 J/m², with a bare work function of 4.54 eV for CoGa₃ and Ga–Cr nearest across (its joined cell's furthest atom, of Ga, moved 0.50 Å)", "in the same DFT with CoGa₃ ending in Ga₂, CoGa₂ at 1.0 Å, Co₂Ga₃ at 1.8 Å, Ga at 2.0 Å (the cut goes through a plane of Ga₄, and leaves it partly filled, with Ga₂), which ranks 0.44 J/m² behind: contact potential −0.30 eV and work of separation 3.78 J/m², with a bare work function of 4.43 eV for CoGa₃ and Ga–Cr nearest across (its joined cell's furthest atom, of Ga, moved 1.76 Å; less sure, for a rearranged joined cell and a rearranged bare slab)"], "bonding": "shortest distance across 2.47 Å (Ga–Cr, the film's atom first); contacts within 1.17 times their covalent radii and 0.7 Å of both atoms' shortest: Ga–Cr 38.6 per nm² at 2.47–2.83 Å, Co–Cr 4.8 per nm² at 2.76–2.82 Å", "structure": {"cell_A": [[8.473, 0.0, 0.0], [-4.236, 7.338, 0.0], [0.0, 0.0, 40.32]], "symbols": "Al Cr C Cr Al Cr C Cr Al Cr C Cr Al Cr C Cr Al Cr C Cr Al Cr C Cr Al Cr C Cr Al Cr C Cr Al Cr C Cr Al Cr C Cr Al Cr C Cr Al Cr C Cr Al Cr C Cr Al Cr C Cr Al Cr C Cr Al Cr C Cr Al Cr C Cr Al Cr C Cr Ga Ga Co Ga Co Co Ga Ga Ga Co Ga Ga Ga Ga Ga Ga Ga Ga Co Ga Co Co Ga Ga Ga Co Ga Ga Ga Ga Ga Ga Ga Ga Co Ga Co Co Ga Ga Ga Co Ga Ga Ga Ga Ga Ga Ga Ga Co Ga Co Co Ga Ga Ga Co Ga Ga Ga Ga Ga Ga", "substrate_atoms": 72, "positions_from_the_learned_potential_A": [[-0.0, 1.64, 7.16], [1.41, 0.82, 9.34], [-0.0, 0.0, 10.4], [0.0, 1.63, 11.48], [1.41, 0.82, 13.58], [0.01, 1.64, 15.71], [-4.22, 7.33, 16.74], [1.41, 0.8, 17.88], [-1.42, 4.08, 7.16], [-0.0, 3.26, 9.34], [-1.41, 2.45, 10.4], [-1.41, 4.08, 11.48], [0.0, 3.25, 13.57], [-1.41, 4.05, 15.66], [-1.4, 2.46, 16.78], [0.02, 3.3, 17.87], [-2.83, 6.53, 7.16], [-1.41, 5.71, 9.34], [-2.82, 4.9, 10.4], [-2.82, 6.52, 11.48], [-1.41, 5.71, 13.57], [-2.82, 6.53, 15.65], [5.65, 4.89, 16.69], [-1.42, 5.69, 17.77], [2.82, 1.64, 7.16], [4.24, 0.82, 9.34], [2.82, 0.0, 10.4], [2.83, 1.63, 11.48], [4.23, 0.82, 13.58], [2.81, 1.65, 15.71], [-1.43, 7.33, 16.74], [4.22, 0.8, 17.8], [1.41, 4.08, 7.16], [2.82, 3.26, 9.34], [1.41, 2.45, 10.4], [1.41, 4.08, 11.48], [2.82, 3.25, 13.57], [1.41, 4.04, 15.67], [1.41, 2.44, 16.8], [2.8, 3.3, 17.87], [-0.0, 6.53, 7.16], [1.41, 5.71, 9.34], [-0.0, 4.9, 10.4], [0.0, 6.52, 11.48], [1.41, 5.71, 13.57], [0.0, 6.53, 15.66], [-0.01, 4.88, 16.71], [1.41, 5.65, 17.75], [5.64, 1.64, 7.16], [7.06, 0.82, 9.34], [5.65, 0.0, 10.4], [5.65, 1.63, 11.48], [7.06, 0.82, 13.58], [5.65, 1.64, 15.7], [1.41, 7.33, 16.75], [7.08, 0.8, 17.8], [4.23, 4.08, 7.16], [5.65, 3.26, 9.34], [4.24, 2.45, 10.4], [4.24, 4.08, 11.48], [5.65, 3.25, 13.57], [4.23, 4.05, 15.66], [4.23, 2.46, 16.78], [5.65, 3.29, 17.82], [2.82, 6.53, 7.16], [4.24, 5.71, 9.34], [2.82, 4.9, 10.4], [2.83, 6.52, 11.48], [4.23, 5.71, 13.57], [2.83, 6.52, 15.66], [2.84, 4.88, 16.71], [4.25, 5.7, 17.77], [-1.48, 6.68, 33.13], [4.29, 6.68, 33.16], [5.64, 4.81, 32.93], [5.65, 2.46, 32.84], [6.88, 0.54, 32.13], [4.41, 0.54, 32.13], [-0.64, 4.09, 32.67], [3.45, 4.09, 32.67], [1.41, 5.93, 32.35], [1.41, 3.78, 31.59], [0.11, 1.85, 31.43], [2.72, 1.85, 31.42], [-2.82, 4.9, 30.64], [-0.73, 6.65, 30.44], [3.57, 6.65, 30.46], [5.65, 1.12, 30.23], [2.75, 4.25, 29.68], [0.06, 4.23, 29.69], [1.41, 2.34, 29.31], [1.42, 0.11, 28.82], [-1.51, 5.5, 28.58], [4.34, 5.49, 28.59], [3.53, 1.82, 28.64], [-0.7, 1.83, 28.63], [5.65, 3.56, 28.39], [5.65, 1.34, 27.91], [0.14, 6.74, 27.62], [2.74, 6.77, 27.6], [1.43, 2.61, 26.94], [3.52, 4.32, 26.76], [-0.7, 4.32, 26.76], [-2.84, 6.02, 26.58], [6.91, 1.91, 25.89], [4.31, 1.88, 25.92], [1.41, 7.31, 25.61], [1.39, 5.09, 25.09], [2.72, 3.16, 24.9], [0.1, 3.14, 24.91], [3.53, 6.82, 24.91], [-0.71, 6.82, 24.91], [1.41, 1.16, 24.79], [-2.83, 6.26, 24.21], [4.3, 4.36, 23.77], [-1.47, 4.36, 23.77], [5.65, 0.5, 23.4], [-0.42, 2.0, 22.92], [3.24, 2.0, 22.92], [1.41, 3.78, 22.77], [-1.44, 6.71, 22.23], [4.27, 6.71, 22.23], [-2.82, 4.94, 21.82], [5.65, 2.71, 21.91], [6.93, 0.74, 21.42], [4.36, 0.74, 21.42], [-1.3, 4.15, 19.99], [4.12, 4.16, 19.99], [1.41, 5.96, 21.73], [1.41, 4.1, 20.06], [0.1, 1.79, 20.0], [2.72, 1.8, 20.0], [-2.83, 6.41, 19.82], [0.01, 6.39, 19.71], [2.81, 6.39, 19.7], [5.64, 1.63, 19.65]], "relaxed_positions_A": [[-0.0, 1.64, 7.16], [1.41, 0.82, 9.34], [-0.0, 0.0, 10.4], [0.0, 1.63, 11.48], [1.41, 0.83, 13.56], [0.01, 1.64, 15.67], [-4.22, 7.34, 16.71], [1.41, 0.8, 17.82], [-1.42, 4.08, 7.16], [-0.0, 3.26, 9.34], [-1.41, 2.45, 10.4], [-1.41, 4.08, 11.48], [-0.0, 3.26, 13.56], [-1.41, 4.06, 15.63], [-1.4, 2.45, 16.74], [0.02, 3.29, 17.79], [-2.83, 6.53, 7.16], [-1.41, 5.71, 9.34], [-2.82, 4.9, 10.4], [-2.82, 6.52, 11.48], [-1.42, 5.71, 13.55], [-2.82, 6.54, 15.63], [5.65, 4.89, 16.68], [-1.41, 5.7, 17.73], [2.82, 1.64, 7.16], [4.24, 0.82, 9.34], [2.82, 0.0, 10.4], [2.83, 1.63, 11.48], [4.23, 0.83, 13.56], [2.81, 1.64, 15.67], [-1.43, 7.34, 16.71], [4.22, 0.8, 17.76], [1.41, 4.08, 7.16], [2.82, 3.26, 9.34], [1.41, 2.45, 10.4], [1.41, 4.08, 11.48], [2.82, 3.26, 13.56], [1.41, 4.05, 15.63], [1.41, 2.44, 16.76], [2.81, 3.29, 17.8], [-0.0, 6.53, 7.16], [1.41, 5.71, 9.34], [-0.0, 4.9, 10.4], [0.0, 6.52, 11.48], [1.41, 5.71, 13.56], [-0.0, 6.53, 15.63], [-0.01, 4.89, 16.68], [1.41, 5.66, 17.71], [5.64, 1.64, 7.16], [7.06, 0.82, 9.34], [5.65, 0.0, 10.4], [5.65, 1.63, 11.48], [7.06, 0.83, 13.56], [5.65, 1.63, 15.66], [1.41, 7.33, 16.71], [7.08, 0.8, 17.76], [4.23, 4.08, 7.16], [5.65, 3.26, 9.34], [4.24, 2.45, 10.4], [4.24, 4.08, 11.48], [5.64, 3.26, 13.55], [4.23, 4.06, 15.63], [4.23, 2.45, 16.74], [5.65, 3.27, 17.76], [2.82, 6.53, 7.16], [4.24, 5.71, 9.34], [2.82, 4.9, 10.4], [2.83, 6.52, 11.48], [4.23, 5.71, 13.55], [2.83, 6.53, 15.63], [2.83, 4.89, 16.67], [4.24, 5.7, 17.73], [-1.48, 6.72, 33.11], [4.29, 6.72, 33.14], [5.64, 4.84, 32.91], [5.65, 2.49, 32.82], [6.88, 0.58, 32.12], [4.41, 0.58, 32.12], [-0.64, 4.12, 32.65], [3.45, 4.13, 32.65], [1.41, 5.97, 32.34], [1.41, 3.81, 31.57], [0.11, 1.88, 31.42], [2.72, 1.89, 31.4], [-2.82, 4.94, 30.62], [-0.72, 6.69, 30.43], [3.57, 6.69, 30.44], [5.65, 1.15, 30.22], [2.75, 4.28, 29.67], [0.06, 4.27, 29.67], [1.41, 2.37, 29.29], [1.42, 0.14, 28.8], [-1.51, 5.53, 28.56], [4.34, 5.53, 28.57], [3.53, 1.86, 28.62], [-0.7, 1.86, 28.62], [5.65, 3.6, 28.37], [5.65, 1.37, 27.89], [0.14, 6.78, 27.6], [2.74, 6.81, 27.58], [1.43, 2.64, 26.92], [3.52, 4.36, 26.75], [-0.7, 4.36, 26.75], [-2.84, 6.05, 26.56], [6.91, 1.95, 25.88], [4.31, 1.91, 25.9], [1.41, 7.35, 25.59], [1.4, 5.13, 25.07], [2.72, 3.19, 24.88], [0.1, 3.18, 24.9], [3.53, 6.85, 24.9], [-0.71, 6.86, 24.9], [1.4, 1.2, 24.78], [-2.82, 6.29, 24.19], [4.3, 4.39, 23.74], [-1.47, 4.39, 23.74], [5.65, 0.52, 23.38], [-0.39, 2.03, 22.87], [3.22, 2.04, 22.86], [1.41, 3.82, 22.75], [-1.43, 6.7, 22.21], [4.25, 6.69, 22.21], [-2.82, 4.94, 21.79], [5.66, 2.71, 21.87], [6.94, 0.74, 21.39], [4.36, 0.74, 21.39], [-1.31, 4.16, 19.93], [4.14, 4.16, 19.93], [1.42, 5.98, 21.7], [1.42, 4.07, 20.05], [0.09, 1.82, 19.94], [2.74, 1.82, 19.94], [-2.82, 6.41, 19.76], [0.01, 6.38, 19.67], [2.82, 6.38, 19.67], [5.65, 1.64, 19.61]], "largest_force_eV_per_A": 0.061}, "notes_on_the_results": {"warnings": ["The joined cell has rearranged, moving an atom of Ga in CoGa₃ by 1.5 Å, and another search could end elsewhere."]}, "run_times": ["structure search with the learned potential PET-MAD and D3 (136 atoms): 435 s on 16 vCPUs (AMD EPYC).", "r²SCAN+rVV10 relaxation of a slab in our DFT code, 7 runs (64 to 136 atoms): 50 to 616 s each on 16 vCPUs (AMD EPYC, Intel Xeon).", "r²SCAN+rVV10 single point of a slab in our DFT code, 7 runs (64 to 136 atoms): 53 to 314 s each on 16 vCPUs (AMD EPYC)."]}